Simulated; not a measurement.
{"formula": "TiSnO4", "space_group": "Cm", "property": "relaxed structure and formation energy", "method": {"name": "r²SCAN", "program": "dft", "known_error": "On oxides and halides in our tests, it missed measured formation enthalpies by 0.07 eV per atom and volumes by 1% on average. Its competing phases and elements may have used one too. Put on one zero, their energies agreed within 0.13 meV per atom in nine of ten, but about one magnetic run in fifty ended in another state."}, "notes": ["A learned potential took the relaxation's first steps, and DFT finished it. No distortion of lower symmetry was looked for, except any that an order of spins or orbitals brings, so the crystal may be unstable against one.", "The values with spin–orbit coupling rest on a further run, with no atom moved. All the others leave it out.", "The hull is built from a list of measured and predicted phases of these elements, in the same method. Most of those were relaxed by a learned potential and then loosely by DFT, which in a few left the potential's cell as it was.", "In our tests the cohesive energies of 22 transition metals missed by 0.4 eV per atom on average, and a compound carries its elements' errors in proportion.", "A label such as Ti1 counts that element's sites, in the structure's order.", "The formation energy is relative to ω-Ti (lower in r²SCAN than its usual form), grey Sn and O₂ molecules.", "The relaxed crystal is itself among the listed phases, one from the Materials Project.", "The gap in r²SCAN is typically 20 to 30% too narrow, by our tests."], "values": {"formation_energy_eV_per_atom": -2.563, "energy_above_hull_meV_per_atom": 34, "cohesive_energy_eV_per_atom": 5.78, "band_gap_eV": 2.43, "gap_is_direct": true, "least_direct_gap_eV": 2.43, "density_g_per_cm3": 5.64, "volume_Å3_per_atom": 11.31, "magnetic_order": "none", "formation_energy_with_spin_orbit_eV_per_atom": -2.559, "band_gap_with_spin_orbit_eV": 2.43, "least_direct_gap_with_spin_orbit_eV": 2.43, "dimensions_of_bonding": 3, "is_polar": true, "nearest_neighbours_Å": {"Ti–O": 1.84, "Sn–O": 2.03}, "neighbours": {"Ti1": "6 O (1 at 1.84, 4 at 1.96 and 1 at 2.25 Å) [TiO₆ octahedron, uneven bonds, angles 81 to 97°]", "Ti2 and Ti3": "6 O at 1.84 to 2.16 Å [TiO₆ octahedron, uneven bonds, angles 77 to 104°]", "Sn1, Sn2 and Sn3": "6 O at 2.03 to 2.08 Å [SnO₆ octahedron, angles 77 to 104°]", "O1": "3 Ti (1 at 1.84, 1 at 1.96 and 1 at 2.25 Å, the nearest two 102° apart)", "O2": "2 Ti at 1.95 and 1.98 Å and 1 Sn at 2.08 Å", "O3, O4, O5, O7 and O8": "1 Ti at 1.96 to 1.97 Å and 2 Sn at 2.03 to 2.07 Å", "O6": "2 Ti at 1.84 and 2.16 Å and 1 Sn at 2.06 Å", "O9": "2 Ti at 1.96 and 2.00 Å and 1 Sn at 2.06 Å"}, "shortest_distances_of_other_pairs_Å": {"Ti–Ti": 2.94, "Ti–Sn": 3.04, "Sn–Sn": 3.12}, "lowest_mixture_of_other_formulas": [{"formula": "SnO2", "space_group": "P4_2/mnm", "share_of_atoms": 0.5, "formation_energy_eV_per_atom": -1.869, "structure_is_from": "the Materials Project"}, {"formula": "TiO2", "space_group": "I4_1/amd", "share_of_atoms": 0.5, "formation_energy_eV_per_atom": -3.326, "structure_is_from": "the Materials Project"}], "energy_above_that_mixture_meV_per_atom": 34}, "structure": {"cell": {"a": 9.078, "b": 6.603, "c": 7.346, "beta": 112.33}, "sites": [["Ti", "2a", 0, 0, 0], ["Ti", "2a", 0.02, 0, 0.5073], ["Ti", "2a", 0.3414, 0, 0.8175], ["Sn", "2a", 0.343, 0, 0.317], ["Sn", "2a", 0.6761, 0, 0.1499], ["Sn", "2a", 0.6811, 0, 0.6532], ["O", "2a", 0.1153, 0, 0.7772], ["O", "2a", 0.2446, 0, 0.5303], ["O", "2a", 0.4383, 0, 0.1052], ["O", "2a", 0.5667, 0, 0.8463], ["O", "2a", 0.7909, 0, 0.4534], ["O", "2a", 0.9136, 0, 0.1893], ["O", "4b", 0.0144, 0.297, 0.4802], ["O", "4b", 0.1692, 0.1922, 0.1442], ["O", "4b", 0.351, 0.3019, 0.829]], "relaxed_in": "r²SCAN", "before_relaxation": {"source": "a calculated one from the Materials Project", "space_group": "Cm", "cell": {"a": 9.19, "b": 6.694, "c": 7.446, "beta": 112.55}, "sites": [["Ti", "2a", 0, 0, 0], ["Ti", "2a", 0.0211, 0, 0.505], ["Ti", "2a", 0.3399, 0, 0.819], ["Sn", "2a", 0.3436, 0, 0.3175], ["Sn", "2a", 0.6772, 0, 0.1482], ["Sn", "2a", 0.6819, 0, 0.6531], ["O", "2a", 0.116, 0, 0.7752], ["O", "2a", 0.2445, 0, 0.5304], ["O", "2a", 0.4387, 0, 0.104], ["O", "2a", 0.5653, 0, 0.845], ["O", "2a", 0.7922, 0, 0.4523], ["O", "2a", 0.9164, 0, 0.1912], ["O", "4b", 0.015, 0.2965, 0.4802], ["O", "4b", 0.1698, 0.1914, 0.142], ["O", "4b", 0.3521, 0.3023, 0.8308]]}}, "notes_on_the_results": {"notes": ["Through its 6 O, Ti1 shares edges with 2 Sn, and corners with 5 Ti (Ti–O–Ti 129 to 135°) and 3 Sn. Through its 6 O, Ti2 shares edges with 1 Ti and 1 Sn, and corners with 2 Ti (Ti–O–Ti 129 to 132°) and 6 Sn. Through its 6 O, Ti3 shares edges with 1 Ti and 1 Sn, and corners with 3 Ti (Ti–O–Ti 130 to 135°) and 5 Sn. Through its 6 O, Sn1 shares edges with 1 Ti and 1 Sn, and corners with 5 Ti and 3 Sn (Sn–O–Sn 127°). Through its 6 O, Sn2 shares edges with 2 Ti, and corners with 3 Ti and 5 Sn (Sn–O–Sn 126 to 127°). Through its 6 O, Sn3 shares edges with 1 Ti and 1 Sn, and corners with 6 Ti and 2 Sn (Sn–O–Sn 126°).", "Another structure of this formula, one from the Materials Project in space group Cmmm, lies 9 meV per atom below the crystal. That structure has a formation energy of −2.573 eV per atom and 11.3 Å³ per atom, and is listed with 6 atoms in its primitive cell. On its own mesh of k-points, that structure's gap is 2.2 eV in r²SCAN.", "The TiO₂ in the mixture lies 14 meV per atom below its usual form, which is in space group P4_2/mnm (COD 9001681).", "No moments survive from a start with parallel spins.", "The band gap is direct, at Γ."]}, "run_times": {"relaxation_and_ground_state": ["The learned potential PET-MAD, first guess at the structure, which DFT may not use (18 atoms): 11 s on 4 vCPUs (AMD EPYC).", "r²SCAN single point, 2 runs (18 atoms): 8 s (32 k-points) and 14 s (48 k-points, spin-polarised) on 4 vCPUs (AMD EPYC).", "r²SCAN single point (18 atoms, 192 k-points): 12 s on 16 vCPUs (AMD EPYC).", "r²SCAN relaxation (18 atoms, 48 k-points, 6 steps): 8 s on 16 vCPUs (AMD EPYC).", "r²SCAN single point with band energies (18 atoms, 48 k-points, bands at 107 k-points): 11 s on 16 vCPUs (AMD EPYC).", "r²SCAN single point with band energies (18 atoms, 48 k-points, bands at 5 k-points): 16 s on 4 vCPUs (AMD EPYC).", "r²SCAN+SOC single point with band energies (18 atoms, 32 k-points, bands at 10 k-points): 15 s on 16 vCPUs (AMD EPYC).", "Together these used 16 vCPU-minutes."]}}